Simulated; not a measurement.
{"formula": "Zn2SnSiN4", "space_group": "Pmn2_1", "property": "point defect", "of": {"defect": "Si on Sn's site"}, "method": {"name": "HSE06 supercell at one k-point, with the atoms held where r²SCAN left them after a search in PBEsol, and corrected for its size", "program": "VASP 6.6.1, with our DFT code for the band gap and the permittivities, and pydefect 0.10.1 for the correction"}, "notes": ["Charges from +2 to −2 were calculated, in a supercell of 64 atoms whose images lie 10.0 Å apart. There, at one mean-value k-point, away from Γ, VASP relaxed 16 defect structures with PBEsol, and then, with r²SCAN, the best at each charge that the defect held. A relaxation stops, often at its first step in the second functional, once it is predicted to gain under 4 meV more in the first or 8 meV in the second, and that gain is counted. One that runs out of steps may have up to 50 meV left. The size correction (after Kumagai and Oba) uses a static permittivity of 9.6 to 11.1 by axis.", "VASP then ran HSE06 on one of the defect's structures and on the perfect cell, with the atoms held. Those are the states that were stable in r²SCAN or might become so, and the hybrid hasn't tested any other charge. The valence-band top is the perfect cell's highest level, moved by r²SCAN's step from its k-point to the true top, and the gap of 2.6 eV is HSE06's by our DFT code. These values leave out spin–orbit coupling, which hardly changes the ground state's gap.", "An electron that might trap itself beside it wasn't sought. Only the nearest neighbours are listed, so longer bonds may be left out.", "The remaining notes are on the crystal's structure and ground state.", "The gap in r²SCAN is typically 20 to 30% too narrow, by our tests."], "caution": "Some of these results are doubtful; see the notes after them.", "structure": {"cell": {"a": 6.348, "b": 5.623, "c": 5.256}, "sites": [["Zn", "4b", 0.2486, 0.1654, 0], ["Sn", "2a", 0, 0.347, 0.5001], ["Si", "2a", 0, 0.6733, 0.0013], ["N", "2a", 0, 0.3771, 0.8934], ["N", "2a", 0, 0.6765, 0.3331], ["N", "4b", 0.2246, 0.8224, 0.8881]], "relaxed_in": "r²SCAN", "starting_structure": "a calculated one from the Alexandria database"}, "values": {"host_band_gap_eV": 2.55, "stable_charges": [0], "transition_levels": []}, "ground_state": {"method": "r²SCAN", "program": "our DFT code", "energy_above_hull_meV_per_atom": 21, "magnetic_order": "none"}, "notes_on_the_results": {"notes": ["The defect is neutral at every Fermi level, with no level found in the gap. No positive state was found to be stable in the gap. No negative state was found to be stable in the gap.", "Counting from the valence-band top, the study from r²SCAN's energies, in the same gap, has no level in the gap.", "At a charge of 0, it has 4 N at 1.78 to 1.82 Å, where Sn had 4 N at 2.05 to 2.08 Å.", "HSE06 often makes so wide a gap too narrow, by a few tenths of an eV or, in the widest, by over 2 eV, so levels may lie further from one edge or both than is given, and one just inside the true gap may be missed."], "on_the_method": {"known_error": "This sort of defect wasn't checked systematically, but donors' levels deeper than 0.1 eV were 0.3 eV from measured ones on average, and anion vacancies' 0.5 eV."}}, "run_times": {"this_property": ["Our DFT code, r²SCAN single point (16 atoms, 48 k-points): 18 s on 4 vCPUs (Intel Xeon Platinum 8124M).", "Our DFT code, HSE06 single point (16 atoms, 54 k-points): 41 s on 16 vCPUs (AMD EPYC).", "Our DFT code, r²SCAN single point with band energies (16 atoms, 108 k-points, bands at 4 k-points): 18 s on 4 vCPUs (AMD EPYC).", "Our DFT code, r²SCAN DFPT Γ-point phonons, permittivity and Born charges with their ground state (16 atoms, 96 k-points, further k-points of its own for the field's response): 69 s on 16 vCPUs (AMD EPYC).", "pydefect, finite-size charge corrections, 15 runs: 2 s each on 4 vCPUs (AMD EPYC), summing to 30 s.", "Its runs, timed or not, include those on the perfect crystal, and the semilocal search for the defect's structures."]}}